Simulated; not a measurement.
{"material": "A free film of wurtzite (P6₃mc) GaN with (11-20) faces, 10 layers of cations thick, at its crystal's own lattice, with 4 × (H2O taken up) on each face of the cell", "series": ["A free film of a compound in the phase wurtzite (P6₃mc) with (11-20) faces, 10 layers of cations thick, at its crystal's own lattice, with 4 × (H2O taken up) on each face of the cell. What changes is the compound.", "A free film of wurtzite (P6₃mc) GaN with (11-20) faces, 10 layers of cations thick, at its crystal's own lattice, with both faces ended alike. What changes is the ending.", "A free film of wurtzite (P6₃mc) GaN with (11-20) faces, 10 layers of cations thick, at its crystal's own lattice, with n × (H2O taken up) on each face of the cell. What changes is the number n."], "method": "Plane-wave PAW DFT in VASP 6.6.1, with static nuclei and a 600 eV cutoff, on a neutral periodic film of Ga20N20H16O8 with 14 Å of vacuum and a dipole correction. It was cut from the crystal's r²SCAN+rVV10 structure (indexed on a cell of 3.185, 3.185 and 5.188 Å at 90.0°, 90.0° and 120.0°), with a face of 5.188 × 5.516 Å at 90.0°. Energies are on a 2×3 k-mesh that is shifted off Γ. Levels are on a 4×4 one with Γ, which can miss a band's edge, and so are HSE06's energies, as differences from r²SCAN+rVV10's. One-shot HSE06 is HSE06's energy and levels on r²SCAN+rVV10's orbitals, without self-consistency. There is no vibrational energy, substrate or electrode. The learned potential PET-MAD, with an electrostatic term of ours, relaxed 1193 arrangements of a face on 2 cuts of the crystal, with the inside held, and then 64 whole films. It also relaxed 6 starts made from the forms that like films take at another thickness or strain, in a smaller cell or in a like compound. With steps from PET-MAD, r²SCAN+rVV10 relaxed 7 structures, and this is the lowest that keeps the phase. The others ended +0.07, +0.08, +0.09, +0.35, +0.36 and +0.36 eV from it. No larger cell was searched, and no other phase unless this film or a like one fell into it. Every atom was free, with no symmetry. The other functionals' values are single points on that structure and on its crystal's. By our own marks, a film keeps its phase if at most a twentieth of its middle layers' bonds break, as few are new, and as vectors they lie within 0.28 Å of the crystal's on average. A bond that moves by over 1.2 Å counts as broken.", "known_errors": ["r²SCAN+rVV10's adsorption energies of water, with no vibrations, against 10 heats measured on oxides' powders: 39% off on average (our mark is 25%), and 10 are too large in size; the changes between them are 59% off (mark 50%), and 26 of 33 go the right way. This missed our marks.", "r²SCAN+rVV10's adsorption energies of water and ammonia, with no vibrations, against 6 from thermal desorption off single faces of TiO2 and MgO: 24% off on average (our mark is 25%), and 5 are too large in size; the changes between them are 40% off (mark 50%), and 6 of 6 go the right way. This met our marks.", "r²SCAN+rVV10's surface energies with water, against 7 measured on powders: 62% off on average (our mark is 25%), and 0 are too large in size; the changes between them are 92% off (mark 50%), and 13 of 17 go the right way. This missed our marks.", "The crystals' ionisation energies in HSE06, one-shot or self-consistent, against 9 from photoemission on oxides and GaN: 7% off on average (our mark is 10%), and 3 are too large in size; the changes between them are 71% off (mark 50%), and 24 of 27 go the right way. This missed our marks.", "A search with twice the effort, from another seed, found a lower form, by over 0.02 J/m², in 3 of 34 films with an ending or moved ions that keep their phase. The largest gain was 0.09 J/m², or 8% of their mean surface energy.", "The records give the forms so found, but a film with no such start may have missed as much.", "With hydrogen on the faces, the levels depend on which of several nearly tied arrangements is lowest. In 33 of our first 94 watered films with several forms, those within 0.1 eV of each other differed by over 0.5 eV in the vacuum's step, and by up to 1.9 eV, or 30% of an ionisation energy.", "In PBEsol, Quantum ESPRESSO's energies for each area differ from VASP's by 1.1% on average, in 82 of our bare films.", "On average over the 22 of our bare GaN films that had both, one-shot HSE06 differs from self-consistent HSE06 by 0.2% in the energy for each area, +0.15 eV (+2.4%) in the ionisation energy and -0.00 eV (-0.1%) in the gap."], "doubts": ["It was cut through a plane of cations, which left at least one face grooved or stepped, with its outer plane only partly filled. Its layers here are equal groups of cations in order of their heights as cut, and one may span two planes.", "Some of these results are doubtful; see the notes after them."], "thickness_at_the_crystal's_density_nm": 1.59, "r²SCAN+rVV10_phase": "Of the 48 bonds that its middle has as cut, it has broken 0, and it has made 0 new. As vectors they lie 0.02 Å from the crystal's. The coordination there is 4.0. So it keeps its phase.", "energies": {"about": "The film's energy over that of its crystal and the gases, for the area of its two faces, so it's their mean. The cell takes up 8 H2O, as free molecules at 0 K.", "surface_energy_J_per_m2": {"r²SCAN+rVV10": -1.583, "r²SCAN": -1.564, "PBEsol": -1.479, "LDA": -2.019, "one-shot HSE06": -1.288}, "the_compound's_usual_phase": "wurtzite (P6₃mc)", "the_film's_energy_over_that_phase's_crystal_and_the_gases_meV_per_cation": {"r²SCAN+rVV10": -282.7, "r²SCAN": -279.3, "PBEsol": -264.2, "LDA": -360.6, "one-shot HSE06": -230.0}, "coverage": "13.98 × (H2O taken up) per nm²", "energy_of_the_change_from_the_bare_film_eV": {"for": "each (H2O taken up)", "r²SCAN+rVV10": -1.685, "r²SCAN": -1.575, "PBEsol": -1.493, "LDA": -1.813, "one-shot HSE06": -1.412, "methods_agree_on_the_sign": "yes"}}, "r²SCAN+rVV10_stress": {"about": "The film's stress beyond its crystal's, as the mean of its two faces. It's positive where a face would shrink, and x is along the cell's first axis.", "surface_stress_N_per_m": {"xx": 0.05, "yy": 0.51, "xy": 0.0}}, "r²SCAN+rVV10_polarisation": {"cations'_mean_shift_against_the_anions_along_x_y_and_the_normal_A": {"in_the_crystal": [0.64, 0.0, 0.0], "in_the_film's_middle": [0.641, 0.0, 0.0]}, "about_that_shift": "The film's is the crystal's, plus the mean change in each middle cation's offset from the centre of the 5 anions that are its nearest in the unstrained crystal.", "that_shift_in_the_middle_along_the_crystal's_as_percent_of_it": 100}, "levels_eV": {"the_top's_vacuum_over_the_bottom's": {"r²SCAN+rVV10": 0.0, "r²SCAN": 0.0, "PBEsol": 0.0, "LDA": 0.0}, "about_the_edges": "Against the vacuum beside each face. The film's own edges are its last filled and first empty levels, wherever in the film they lie. The crystal's edges are those of the bulk, placed by the mean potential at the middle layers' cations, so they leave out surface states and confinement.", "the_film's_own_edges": {"r²SCAN+rVV10": {"top": {"ionisation_energy": 6.27, "electron_affinity": 3.63}, "bottom": {"ionisation_energy": 6.26, "electron_affinity": 3.63}, "gap": 2.63}, "one-shot HSE06": {"top": {"ionisation_energy": 6.82, "electron_affinity": 3.31}, "bottom": {"ionisation_energy": 6.82, "electron_affinity": 3.31}, "gap": 3.51}}, "the_crystal's_edges": {"r²SCAN+rVV10": {"top": {"ionisation_energy": 6.17, "electron_affinity": 3.89}, "bottom": {"ionisation_energy": 6.17, "electron_affinity": 3.89}, "gap": 2.28}, "one-shot HSE06": {"top": {"ionisation_energy": 6.72, "electron_affinity": 3.56}, "bottom": {"ionisation_energy": 6.71, "electron_affinity": 3.56}, "gap": 3.16}}, "change_in_the_crystal's_ionisation_energy_from_the_bare_film_as_the_faces'_mean": {"r²SCAN+rVV10": 0.09, "one-shot HSE06": 0.1, "methods_agree_on_the_sign": "yes"}}, "r²SCAN+rVV10_structure": {"about": "Coordinations are Hoppe's effective ones, with their weighted bond lengths. An anion's charge is Bader's, with its hydrogens'. A face's anions are those down to 1.2 Å under its outer layer of cations.", "space_group_within_0.05_A": "P2_1", "its_cut_leaves_two_like_faces": true, "the_crystal": {"coordination": 4.0, "bond_A": 1.949, "bader_charge_e": 1.62, "anions": ["2 N on 4 cations at 1.95 Å, -1.62 e"]}, "layers_of_cations_from_the_top": {"coordination": [3.9, 4.0, 4.0, 4.0, 4.0, 4.0, 4.0, 4.0, 4.0, 3.9], "bond_A": [1.887, 1.939, 1.938, 1.95, 1.947, 1.947, 1.95, 1.938, 1.939, 1.887], "bader_charge_e": [1.78, 1.67, 1.65, 1.62, 1.62, 1.62, 1.62, 1.65, 1.67, 1.78]}, "each_face's_anions_and_any_foreign_ones_inside": {"top": ["1 N on 4 cations at 1.95 Å, -1.61 e", "1 NH2 on 2 cations at 1.94 Å, -0.46 e", "1 NH3 on 0 cations, +0.05 e", "1 O on 2 cations at 1.81 Å, -1.29 e", "1 O on 3 cations at 1.91 Å, -1.31 e", "1 OH on 1 cation at 1.80 Å, -0.66 e", "1 OH2 on 0 cations, -0.05 e"], "bottom": ["1 N on 4 cations at 1.95 Å, -1.61 e", "1 NH2 on 2 cations at 1.94 Å, -0.46 e", "1 NH3 on 0 cations, +0.05 e", "1 O on 2 cations at 1.81 Å, -1.29 e", "1 O on 3 cations at 1.91 Å, -1.31 e", "1 OH on 1 cation at 1.80 Å, -0.66 e", "1 OH2 on 0 cations, -0.05 e"]}, "cell_A": [[5.188, 0.0, 0.0], [0.0, 5.516, 0.0], [0.0, 0.0, 37.5]], "fractional_positions": {"H": "0.2024 0.7007 0.8135; 0.0617 0.5372 0.7827; 0.0460 0.8347 0.7812; 0.4233 0.7892 0.7618; 0.7759 0.1088 0.7584; 0.6754 0.7777 0.7355; 0.4315 0.2059 0.7325; 0.4507 0.4838 0.7153; 0.9499 0.5174 0.2846; 0.9310 0.7952 0.2674; 0.1747 0.2240 0.2645; 0.2751 0.8930 0.2416; 0.9225 0.2126 0.2382; 0.5455 0.1670 0.2187; 0.5609 0.4645 0.2173; 0.7022 0.3013 0.1865", "N": "0.1638 0.6925 0.7870; 0.3751 0.3146 0.7117; 0.8844 0.1595 0.6706; 0.3851 0.3360 0.6277; 0.8853 0.6652 0.6269; 0.8864 0.1666 0.5853; 0.3865 0.8345 0.5842; 0.3868 0.3344 0.5425; 0.8870 0.6670 0.5422; 0.8869 0.1671 0.5003; 0.3869 0.8345 0.4996; 0.3868 0.3346 0.4577; 0.8866 0.6672 0.4574; 0.8862 0.1670 0.4157; 0.3860 0.8349 0.4147; 0.3849 0.3363 0.3730; 0.8846 0.6653 0.3722; 0.3838 0.8420 0.3293; 0.8745 0.6866 0.2883; 0.6633 0.3093 0.2129", "O": "0.9183 0.2248 0.7579; 0.5485 0.8847 0.7470; 0.9058 0.6512 0.7081; 0.3716 0.8504 0.6640; 0.8711 0.1511 0.3359; 0.4052 0.3503 0.2918; 0.0476 0.1170 0.2530; 0.4173 0.7768 0.2421", "Ga": "0.9979 0.3342 0.7139; 0.0036 0.8285 0.6702; 0.5136 0.1649 0.6695; 0.0077 0.3309 0.6282; 0.5117 0.6649 0.6261; 0.5094 0.1676 0.5850; 0.0101 0.8332 0.5847; 0.0102 0.3338 0.5428; 0.5106 0.6675 0.5419; 0.5105 0.1675 0.5001; 0.0105 0.8340 0.4998; 0.0104 0.3340 0.4580; 0.5100 0.6678 0.4571; 0.5098 0.1683 0.4152; 0.0091 0.8338 0.4149; 0.0113 0.3365 0.3738; 0.5072 0.6706 0.3717; 0.0130 0.8365 0.3305; 0.5032 0.1729 0.3298; 0.4972 0.6673 0.2860"}}, "notes_on_the_results": {"doubts": ["It lies on another cut of the crystal than the one that breaks the fewest bonds, on which it ended higher or left its phase. Like films may lie on either cut, and a difference between them can be mainly due to that.", "The bare film that its change counts from lies on another cut of the crystal, so that change includes rearranging the film from one cut to the other.", "Some of its molecules are on no cation, and can turn at little cost, so its levels and the vacuum's step are those of just one of many nearly tied arrangements."]}, "run_times": ["a crystal's r²SCAN+rVV10 relaxation in VASP, with steps from PET-MAD (4 atoms): 391 s on 8 vCPUs (AMD EPYC).", "a search of the faces with the learned potential PET-MAD, 6 runs (40 to 64 atoms): 118 to 595 s each on 16 vCPUs (AMD EPYC, Intel Xeon).", "a film's r²SCAN+rVV10 relaxation in VASP, with steps from PET-MAD (40 atoms): 1,144 s on 16 vCPUs (AMD EPYC).", "a film's r²SCAN+rVV10 relaxation in VASP, with steps from PET-MAD, 9 runs (64 atoms): 709 to 2,388 s each on 32 vCPUs (AMD EPYC, Intel Xeon).", "relaxations with the learned potential PET-MAD, 4 runs (64 atoms): 46 to 64 s each on 8 vCPUs (AMD EPYC, Intel Xeon).", "a film's single points in VASP, in r²SCAN+rVV10, r²SCAN, PBEsol and the LDA, with Bader's charges by critic2 (64 atoms): 1,263 s on 32 vCPUs (AMD EPYC).", "a film's one-shot HSE06 single point in VASP, after one in r²SCAN+rVV10 (64 atoms): 3,387 s on 32 vCPUs (Intel Xeon).", "a crystal's single points in VASP, in r²SCAN+rVV10, r²SCAN, PBEsol and the LDA, with Bader's charges by critic2, 2 runs (4 atoms): 211 to 286 s each on 8 vCPUs (AMD EPYC).", "a crystal's one-shot HSE06 single point in VASP, after one in r²SCAN+rVV10, 2 runs (4 atoms): 320 to 599 s each on 8 vCPUs (AMD EPYC).", "a film's single points in VASP, in r²SCAN+rVV10, r²SCAN, PBEsol and the LDA, with Bader's charges by critic2 (40 atoms): 1,073 s on 16 vCPUs (Intel Xeon).", "a film's one-shot HSE06 single point in VASP, after one in r²SCAN+rVV10 (40 atoms): 1,998 s on 16 vCPUs (AMD EPYC).", "a molecule's r²SCAN+rVV10 relaxation in VASP, and its single points in the other functionals (3 atoms): 457 s on 16 vCPUs (AMD EPYC)."]}